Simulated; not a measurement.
{"formula": "Tl3BSe3", "space_group": "P2_1/m", "property": "point defect", "of": {"defect": "Si on B's site"}, "method": {"name": "HSE06 supercell at one k-point, with the atoms held where r²SCAN+rVV10 left them after a search in PBEsol, and corrected for its size", "program": "VASP 6.6.1, with our DFT code for the band gap and the permittivities, our DFT code for the step to the valence-band top, and pydefect 0.10.1 for the correction", "known_error": "Twenty donors' levels were 0.13 eV from measured ones on average, but the eight deeper than 0.1 eV were 0.3 off and the worst 1.2. Any check of this hybrid's levels against measurement, here or in the notes, used r²SCAN's step from the supercell's highest filled level to the valence-band top. None was repeated with the hybrid's own step, which is used here. That step is calculated in our DFT code, and is taken to be the same in VASP."}, "notes": ["Charges from +1 to −1 were calculated, in a supercell of 56 atoms whose images lie 12.2 Å apart. There, at one mean-value k-point, away from Γ, VASP relaxed eleven defect structures with PBEsol, and then, with r²SCAN+rVV10, the best at each charge that the defect held. A relaxation stops, often at its first step in the second functional, once it is predicted to gain under 4 meV more in the first or 8 meV in the second, and that gain is counted. One that runs out of steps may have up to 50 meV left. The size correction (after Kumagai and Oba) uses a static permittivity of 22 to 32 by axis.", "Only the nearest neighbours are listed, so longer bonds may be left out.", "The remaining notes are on the crystal's structure and ground state.", "Without spin–orbit coupling, a narrow gap in r²SCAN+rVV10 of a compound of Sb, Te, Hg or Tl can be too wide as well as too narrow.", "With spin–orbit coupling a gap in r²SCAN+rVV10 is usually too narrow, so it needn't be nearer the real one than the gap without."], "structure": {"cell": {"a": 5.546, "b": 10.098, "c": 6.832, "beta": 97.01}, "sites": [["Tl", "2e", 0.1921, 0.25, 0.0201], ["Tl", "4f", 0.2679, 0.5571, 0.6672], ["B", "2e", 0.6071, 0.25, 0.7389], ["Se", "2e", 0.3106, 0.25, 0.5519], ["Se", "4f", 0.2456, 0.5822, 0.1669]], "relaxed_in": "r²SCAN+rVV10", "starting_structure": "a measured one from the Crystallography Open Database"}, "values": {"host_band_gap_eV": 1.23, "stable_charges": [1, -1], "further_charges_may_be_stable": true, "transition_levels": [{"charges": "+1/-1", "above_valence_band_eV": 0.74, "below_conduction_band_eV": 0.49}]}, "ground_state": {"method": "r²SCAN+rVV10", "program": "our DFT code", "energy_above_hull_meV_per_atom": 0, "magnetic_order": "none"}, "notes_on_the_results": {"notes": ["VASP then ran HSE06 on three of the defect's structures and on the perfect cell, with the atoms held. Those are the states that were stable in r²SCAN or might become so, and the hybrid hasn't tested any other charge. The valence-band top is the perfect cell's highest level, moved by HSE06's own step from its k-point to the true top, and the gap of 1.2 eV is HSE06's by our DFT code. These values leave out spin–orbit coupling, which narrows the ground state's gap by 0.14 eV. The step from the perfect cell's highest filled level to the valence-band top is 0.36 eV, by two HSE06 runs in our DFT code on r²SCAN+rVV10's structures: the perfect supercell at its one k-point, and the crystal's own cell on a k-mesh. Having only one k-point shifts that level, usually downwards through the exact exchange, and counting the step from it cancels that error.", "As the Fermi level rises through the gap, the defect's charge goes from +1 to −1. (+1/−1) lies 0.74 eV above the valence-band top and 0.49 eV below the conduction-band bottom. It takes more than one electron at once, but there the charge 0 lies 0.02 eV higher, so near that a negative U isn't shown.", "Counting from the valence-band top, the study from r²SCAN+rVV10's energies, in the same gap, has (+1/0) at 0.66 eV; (0/−1) at 0.68 eV.", "At a charge of +1, it has 3 Se at 2.17 Å, where B had 3 Se at 1.96 Å. At a charge of −1, it has 3 Se at 2.32 Å, where B had 3 Se at 1.96 Å, and lies 0.8 Å off the site."]}, "run_times": {"this_property": ["Our DFT code, r²SCAN single point (14 atoms, 24 k-points): 13 s on 4 vCPUs (AMD EPYC).", "Our DFT code, r²SCAN single point (14 atoms, 108 k-points): 11 s on 16 vCPUs (AMD EPYC).", "Our DFT code, r²SCAN single point with band energies, 3 runs (14 atoms, 24 k-points): from 10 s (bands at 57 k-points) to 13 s (bands at 78 k-points) on 16 vCPUs (AMD EPYC), summing to 33 s.", "Our DFT code, HSE06 single point with band energies (14 atoms, 40 k-points, bands at 5 k-points): 4.2 min on 16 vCPUs (AMD EPYC).", "Our DFT code, r²SCAN single point with band energies (14 atoms, 72 k-points, bands at 4 k-points): 17 s on 4 vCPUs (AMD EPYC).", "Our DFT code, r²SCAN DFPT Γ-point phonons, permittivity and Born charges with their ground state (14 atoms, 60 k-points, further k-points of its own for the field's response): 2.7 min on 16 vCPUs (AMD EPYC).", "pydefect, finite-size charge corrections, 12 runs: 2 to 3 s each on 4 vCPUs (AMD EPYC), summing to 28 s.", "Our DFT code, HSE06 single point of the perfect supercell for the step to the valence-band top (56 atoms, 1 k-point): 49 s on 16 vCPUs (Intel Xeon).", "Our DFT code, HSE06 single point with band edges for the step to the valence-band top (14 atoms, 60 k-points): 72 s on 16 vCPUs (Intel Xeon).", "Its runs, timed or not, include those on the perfect crystal, and the semilocal search for the defect's structures."]}}